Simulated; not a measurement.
{"formula": "EuH2SiO4", "space_group": "I-42d", "property": "Bader charges", "method": {"name": "r²SCAN, with Bader's analysis of the density", "program": "our DFT code", "known_error": "In our tests on over 100 crystals, our DFT code's and VASP's mean charges of an element differed by 0.01 e in the median, and by about 0.3 e at most, in perchlorates, where our DFT code's match a calculation with all the electrons."}, "notes": ["A Bader charge is not an oxidation state: in a salt it's usually smaller, and in an alloy it also counts how the atoms share the space.", "Our own script averages the atoms' charges, and gives any maximum of the density on a bond between two like atoms of a non-metal or metalloid to those atoms.", "The remaining notes are on the crystal's structure and ground state.", "r²SCAN can make the volume of a compound of divalent Eu 5% too small.", "r²SCAN puts europium's filled 4f states too high, so the real gap may be much wider than r²SCAN's.", "r²SCAN can choose the wrong magnetic order, or give one to a crystal that really has none."], "caution": "The crystal's structure or ground state is in some doubt; see the notes after the results.", "values": {"mean_charges_e": {"Eu": 1.65, "H": 0.64, "Si": 3.3, "O": -1.56}, "mean_basin_volumes_Å3": {"Eu": 18.3, "H": 1.1, "Si": 2.8, "O": 15.3}}, "structure": {"cell": {"a": 7.19, "c": 6.547}, "sites": [["Eu", "4a", 0, 0, 0], ["H", "8d", 0.3314, 0.25, 0.125], ["Si", "4b", 0, 0, 0.5], ["O", "16e", 0.083, 0.6651, 0.8962]], "relaxed_in": "r²SCAN", "starting_structure": "a calculated one, made by putting other elements into a structure from the Materials Project or the Crystallography Open Database and relaxing it with the learned potential PET-OMat"}, "ground_state": {"method": "r²SCAN", "program": "our DFT code", "energy_above_hull_meV_per_atom": 40, "magnetic_order": "ferromagnetic"}, "notes_on_the_results": {"notes": ["The remaining notes are on the crystal's structure and ground state.", "Another structure of this formula, one from OQMD in space group Fdd2, lies 11 meV per atom below the crystal."]}, "run_times": {"this_property": ["Our DFT code, r²SCAN single point with Bader charges (16 atoms, 256 k-points, spin-polarised): 1.9 min on 4 vCPUs (Intel Xeon)."]}}